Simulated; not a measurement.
{"formula": "Sr2Pd5Cu5", "space_group": "Pmmm", "property": "relaxed structure and formation energy", "method": {"name": "r²SCAN", "program": "dft", "known_error": "On alloys and other crystals with few anions or none in our tests, it missed measured formation enthalpies by 0.05 eV per atom and volumes by 1.5% on average. Its competing phases and elements may have used any of our builds. Put on one zero, their energies agreed within 0.13 meV per atom in nine of ten, but about one magnetic run in fifty ended in another state."}, "notes": ["A learned potential took the relaxation's first steps, and DFT finished it. No distortion of lower symmetry was looked for, except any that an order of spins or orbitals brings, so the crystal may be unstable against one.", "The hull is built from a list of measured and predicted phases of these elements, in the same method. Most of those were relaxed by a learned potential and then loosely by DFT, which in a few left the potential's cell as it was.", "In our tests the cohesive energies of 22 transition metals missed by 0.4 eV per atom on average, and a compound carries its elements' errors in proportion.", "The states at the Fermi level are averaged over about 0.1 eV.", "A label such as Sr1 counts that element's sites, in the structure's order.", "The formation energy is relative to fcc Sr (ferromagnetic in r²SCAN, unlike the real metal; the moments lower that metal by about 8 meV per Sr atom), fcc Pd (ferromagnetic in r²SCAN, unlike the real metal; the moments lower that metal by about 10 meV per Pd atom) and fcc Cu."], "values": {"formation_energy_eV_per_atom": -0.338, "energy_above_hull_meV_per_atom": 33, "cohesive_energy_eV_per_atom": 3.97, "band_gap_eV": 0.0, "states_at_fermi_level_per_eV_per_atom": 0.3, "unenhanced_sommerfeld_coefficient_mJ_per_K2_per_mol_of_atoms": 0.7, "density_g_per_cm3": 8.33, "volume_Å3_per_atom": 17.02, "magnetic_order": "none", "dimensions_of_bonding": 3, "is_polar": false, "nearest_neighbours_Å": {"Cu–Cu": 2.57, "Pd–Cu": 2.59, "Sr–Pd": 2.95}, "neighbours": {"Sr1": "6 Pd (2 at 2.95 and 4 at 3.00 Å) and 12 Cu (4 at 3.35 and 8 at 3.37 Å)", "Sr2": "10 Pd (4 at 3.08, 2 at 3.10 and 4 at 3.35 Å) and 8 Cu at 3.43 Å", "Pd1": "4 Cu at 2.69 Å, 4 Pd at 2.71 Å and 4 Sr at 3.35 Å [distorted icosahedron]", "Pd2": "4 Cu at 2.59 Å, 4 Pd (2 at 2.71 and 2 at 2.95 Å) and 3 Sr (1 at 2.95 and 2 at 3.08 Å)", "Pd3": "6 Cu (4 at 2.60 and 2 at 2.62 Å), 3 Pd (2 at 2.95 and 1 at 3.05 Å) and 3 Sr (2 at 3.00 and 1 at 3.10 Å)", "Cu1": "4 Cu at 2.61 Å, 4 Pd at 2.62 Å and 4 Sr at 3.35 Å [icosahedron]", "Cu2": "3 Cu (1 at 2.57, 1 at 2.60 and 1 at 2.61 Å), 5 Pd (2 at 2.59, 2 at 2.60 and 1 at 2.69 Å) and 4 Sr (2 at 3.37 and 2 at 3.43 Å) [icosahedron]"}, "lowest_mixture_of_other_formulas": [{"formula": "Sr3Pd7Cu2", "space_group": "R-3m", "share_of_atoms": 0.667, "formation_energy_eV_per_atom": -0.534, "structure_is_from": "Alexandria"}, {"formula": "PdCu8", "space_group": "I4/mmm", "share_of_atoms": 0.25, "formation_energy_eV_per_atom": -0.045, "structure_is_from": "Alexandria"}, {"formula": "Cu", "share_of_atoms": 0.083}], "energy_above_that_mixture_meV_per_atom": 29}, "structure": {"cell": {"a": 4.268, "b": 5.177, "c": 9.243}, "sites": [["Sr", "1a", 0, 0, 0], ["Sr", "1g", 0, 0.5, 0.5], ["Pd", "1d", 0.5, 0, 0.5], ["Pd", "2q", 0, 0, 0.3188], ["Pd", "2r", 0, 0.5, 0.1649], ["Cu", "1f", 0.5, 0.5, 0], ["Cu", "4v", 0.5, 0.2515, 0.2452]], "relaxed_in": "r²SCAN", "before_relaxation": {"source": "a calculated one from the Alexandria database", "space_group": "Pmmm", "cell": {"a": 4.312, "b": 5.266, "c": 9.328}, "sites": [["Sr", "1a", 0, 0, 0], ["Sr", "1g", 0, 0.5, 0.5], ["Pd", "1d", 0.5, 0, 0.5], ["Pd", "2q", 0, 0, 0.32], ["Pd", "2r", 0, 0.5, 0.1651], ["Cu", "1f", 0.5, 0.5, 0], ["Cu", "4v", 0.5, 0.251, 0.2454]]}}, "notes_on_the_results": {"notes": ["The crystal lies 33 meV per atom above another structure of this formula, one built by analogy with a form of Eu₂Ni₅Cu₅, in space group Pmmm too but with its atoms arranged differently. That structure has a formation energy of −0.372 eV per atom and 17.0 Å³ per atom, and is listed with 12 atoms in its primitive cell. On its own mesh of k-points, that structure's gap is zero in r²SCAN.", "The relaxed crystal is itself among the listed phases, one from Alexandria.", "No lower state came from starting with parallel spins."]}, "run_times": {"relaxation_and_ground_state": ["The learned potential PET-MAD, first guess at the structure, which DFT may not use (12 atoms): 14 s on 4 vCPUs (Intel Xeon).", "r²SCAN single point, 5 runs (12 atoms): from 15 s (168 k-points, light settings) to 1.9 min (432 k-points) on 4 vCPUs, summing to 3.2 min.", "r²SCAN relaxation (12 atoms, 180 k-points, 6 steps): 25 s on 4 vCPUs (AMD EPYC 9R45).", "r²SCAN relaxation (12 atoms, 432 k-points, 4 steps): 19 s on 16 vCPUs (Intel Xeon).", "r²SCAN single point with band energies (12 atoms, 252 k-points, bands at 210 k-points): 59 s on 4 vCPUs (Intel Xeon Platinum 8375C).", "Together these used 24 vCPU-minutes."]}}